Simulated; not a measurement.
{"formula": "Ca2AlO4", "space_group": "I4/mmm", "property": "magnetic ground state among collinear orders", "method": {"name": "r²SCAN", "program": "dft", "known_error": "On oxides and halides that come out as metals without a U in our tests, it told rightly whether a magnet has a net moment or is an antiferromagnet in 25 of 44, and gave moments to 32 of 38 that have no magnetic order. Its competing phases and elements may have used any of our builds. Put on one zero, their energies agreed within 0.13 meV per atom in nine of ten, but about one magnetic run in fifty ended in another state."}, "notes": ["The moments are spins alone, and a site's is that within a sphere whose radius is about 0.4 of its atom's shortest bond.", "A label such as O1 counts that element's sites, in the structure's order.", "r²SCAN can give a metal moments that are too large, or that the real one lacks, and can choose the wrong order."], "caution": "Some of these results are doubtful; see the notes after them.", "values": {"magnetic_order": "ferromagnetic", "kind_of_order_is_decided_in_this_method": true, "net_moment_μB_per_formula_unit": 1.0, "magnetisation_T": 0.15, "site_moments_μB": {"O1": 0.22, "O2": 0.25}, "spin_polarisation_at_fermi_level_percent": -96, "whole_band_gap_of_the_insulating_spin_eV": 5.37, "list_of_orders": [{"order": "parallel spins", "energy_meV_per_magnetic_atom": 0}, {"order": "spins opposed in all of the O1–O1 pairs at 2.62 Å and none at 5.86 Å (0.2 μB on only half of the O)", "energy_meV_per_magnetic_atom": 10.8}, {"order": "spins opposed in none of the O1–O1 pairs at 2.62 Å, all of the O2–O2 pairs at 3.32 Å and all of the O1–O1 pairs at 5.86 Å", "energy_meV_per_magnetic_atom": 11.2}]}, "structure": {"cell": {"a": 3.699, "c": 11.729}, "sites": [["Ca", "4e", 0, 0, 0.3575], ["Al", "2a", 0, 0, 0], ["O", "4c", 0, 0.5, 0], ["O", "4e", 0, 0, 0.1629]], "relaxed_in": "r²SCAN", "starting_structure": "a calculated one from the Alexandria database"}, "ground_state": {"method": "r²SCAN", "program": "dft", "energy_above_hull_meV_per_atom": 86}, "notes_on_the_results": {"notes": ["By their coarse meshes of k-points, the list's energies can be several meV off.", "The polarisation is averaged over about 0.1 eV, and is negative since it favours the minority spin.", "This is the lowest state found from 12 collinear starts. The list's distances and energies, per O, are from rougher runs with fewer k-points, on the structure relaxed from parallel spins. With the full k-points, and relaxed only where that promised a gain, the best other state lies 10.1 meV per O higher. The list leaves out further states, from +16.2 up.", "It is a half-metal, with its gap in the majority spin. The crystal's carriers and moments are those of holes in its anions' p bands. A functional without exact exchange spreads such holes too far, and so can a hybrid on the same symmetric structure. A real crystal would probably trap them, on single anions or in bonds between two, and not be a magnetic metal."]}}